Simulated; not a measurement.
{"formula": "Na3Np4O12", "space_group": "R-3", "property": "magnetic ground state among collinear orders", "method": {"name": "r²SCAN+U (U = 1 eV on Np)", "program": "dft", "known_error": "Our tests don't give its error for the magnetic order of a compound of Np or Pu, and it can choose the wrong order, or give one to a crystal that really has none."}, "notes": ["The moments are spins alone, and a site's is that within a sphere whose radius is about 0.4 of its atom's shortest bond.", "A label such as Np2 counts that element's sites, in the structure's order.", "The values with spin–orbit coupling rest on a further run, with no atom moved and the spins started along c. All the others leave it out. A small change in an actinide's spin doesn't show that the coupling matters little.", "The moments on neptunium are the spins alone, without the orbital moment, which opposes the spin and is usually as large or larger. The real moments on neptunium, and their order, may be quite different, or they may vanish.", "With spin–orbit coupling a gap in r²SCAN+U is usually too narrow, so it needn't be nearer the real one than the gap without.", "With a U, an order of the f orbitals can distort a crystal far more than it really does."], "caution": "Some of these results are doubtful; see the notes after them.", "structure": {"cell": {"a": 11.71, "c": 7.131}, "sites": [["Na", "9d", 0.5, 0, 0.5], ["Np", "3a", 0, 0, 0], ["Np", "9e", 0.5, 0, 0], ["O", "18f", 0.0324, 0.1605, 0.1619], ["O", "18f", 0.0445, 0.2792, 0.5458]], "relaxed_in": "r²SCAN+U (U = 1 eV on Np)", "starting_structure": "a calculated one from the Alexandria database"}, "values": {"magnetic_order": "antiferromagnetic", "kind_of_order_is_decided_in_this_method": true, "net_moment_μB_per_formula_unit": 0.0, "site_moments_μB": {"Np2": [1.71, -1.71], "Np1": [1.07, -1.07], "O2": [0.08, -0.08], "O1": [0.06, -0.06, 0.03, -0.03]}, "with_spin_orbit": {"sizes_of_spin_moments_μB": {"Np": {"from": 0.99, "to": 1.59}}}, "without_it_on_the_same_k_points": {"sizes_of_spin_moments_μB": {"Np": {"from": 1.07, "to": 1.71}}}, "list_of_orders_from_another_structure_or_filling": [{"order": "the ground state's order (spins opposed in half of the Np–Np pairs at 4.11 Å and half at 5.82 Å)", "energy_meV_per_magnetic_atom": -31}, {"order": "parallel spins", "energy_meV_per_magnetic_atom": 0}, {"order": "spins opposed in 1/3 of the Np–Np pairs at 4.11 Å and half at 5.82 Å", "energy_meV_per_magnetic_atom": 0.7}, {"order": "spins opposed in 2/3 of the Np–Np pairs at 4.11 Å and 2/3 at 5.82 Å", "energy_meV_per_magnetic_atom": 8.4}, {"order": "spins opposed in all of the Np–Np pairs at 4.11 Å and none at 5.82 Å", "energy_meV_per_magnetic_atom": 60}]}, "ground_state": {"method": "r²SCAN+U", "program": "dft", "energy_above_hull_meV_per_atom": 58}, "notes_on_the_results": {"notes": ["By their coarse meshes of k-points, the list's energies can be several meV off.", "The runs in the list of orders had another structure, spin state or filling of the orbitals than the ground state, so their energies don't measure the coupling of its spins.", "The crystal's relaxation began in space group Im-3 with 19 atoms in the primitive cell, and didn't keep that symmetry.", "Spins are opposed in half of the Np1–Np2 pairs at 4.13 Å and in half of the Np2–Np2 pairs at 4.13 Å. The spins form (001) layers 2.4 Å apart, two up and two down. The pairs that O bridges at over 140° are Np–O–Np at 4.13 Å (150 to 151°), half opposed.", "This is the lowest state found from seven collinear starts. The list's distances and energies, per Np, are from rougher runs with fewer k-points, on the structure to which parallel spins first relaxed. With the two compared states relaxed and with the full k-points, this state lies 15.2 meV per Np below parallel spins. The list leaves out further states, from +12.5 up. In the list, the states at 0, +0.7, +8.4 and +60 are metals.", "Parallel spins gain 220 meV per Np by a distortion that changes the crystal's symmetry, to which an opposed order led, and the comparison allows for that. Much of that gain may come from another filling of the f orbitals, and not from the atoms' moves.", "The electrons with a U may settle in several states, and this is the lowest that a search found in this cell. The orbitals with a U have less symmetry than the starting structure, and the atoms were free to follow.", "The ground state's band edges weren't searched for again with spin–orbit coupling, so its gap with that may be too wide."]}}